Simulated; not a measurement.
{"formula": "LaAuOSe", "space_group": "P4bm", "property": "refractive index and optical absorption", "method": {"name": "r²SCAN by independent particles, moved to HSE06's gap, without excitons, local fields, phonons or spin–orbit coupling", "program": "dft", "known_error": "In our tests on 54 crystals with direct gaps over 1.2 eV, it missed the refractive index measured below the gap by 3% on average, while Abbe numbers were about a quarter too high, and absorption near the edge was often only half the measured."}, "notes": ["If p, d or f levels of Au form a band edge, spin–orbit coupling mixes them, which can shrink the spread between polarisations. r²SCAN misplaces the f levels of La, so the transitions from or to them are unreliable.", "The onsets share the error of HSE06's gap. In our tests on 150 semiconductors to which it gave 1 to 4 eV, HSE06 missed the measured gap by 0.3 eV on average, and was up to about 1 eV too narrow in ionic ones.", "The remaining notes are on the crystal's structure and ground state.", "In our tests on compounds of Rh, Ir, Pd, Pt or Au with oxygen or a halogen, the gap in r²SCAN was typically 30 to 50% narrower than HSE06's, which may itself be too wide."], "caution": "Some of these results are doubtful; see the notes after them.", "values": {"refractive_index_at_long_wavelengths": 2.79, "electronic_permittivity": 7.77, "refractive_index_at_589_nm": 3.18, "refractive_index_at_589_nm_by_polarisation": {"across c": 3.22, "along c": 3.11}, "birefringence_at_long_wavelengths": 0.008, "birefringence_at_589_nm": 0.108, "abbe_number": null, "onset_of_direct_absorption_at_1_per_μm_eV": 2.1, "onset_above_band_gap_eV": 0.06, "onset_of_direct_absorption_at_10_per_μm_eV": 2.73, "direct_absorption_at_589_nm_per_μm": 1.0, "efficiency_of_an_ideal_solar_cell_0.5_μm_thick_by_direct_absorption_percent": 19.7}, "structure": {"cell": {"a": 5.825, "c": 9.503}, "sites": [["La", "2a", 0, 0, 0], ["La", "2b", 0.5, 0, 0.2564], ["Au", "4c", 0.1766, 0.6766, 0.616], ["O", "4c", 0.249, 0.749, 0.1307], ["Se", "2a", 0, 0, 0.4321], ["Se", "2b", 0.5, 0, 0.8396]], "relaxed_in": "r²SCAN", "starting_structure": "a calculated one from the Open Quantum Materials Database"}, "ground_state": {"method": "r²SCAN", "program": "dft", "energy_above_hull_meV_per_atom": 81, "magnetic_order": "none"}, "notes_on_the_results": {"notes": ["Every transition is moved up by 0.54 eV, which makes the least direct gap 2.04 eV, as in HSE06. That is also its band gap.", "The transition across r²SCAN's least direct gap, at Γ, is allowed: its Kane energy 2|p|²/m is 1.93 eV, as a mean over polarisations (2.9 across c and 0.00 along c). That is summed over the 2 transitions within about 0.03 eV of the lowest.", "Some polarisation reaches 1 per μm at 2.07 eV, and at 2.51 eV all of them do, a spread of 0.44 eV. By axis, it is first reached at 2.07 eV across c and 2.51 eV along c.", "Up to 9 eV, the mean ε₂, smoothed by 0.1 eV, has peaks of 5.1 at 2.9 eV, 11 at 4.5 eV and 8.0 at 7.1 eV.", "Light of 589 nm lies above the direct gap, so the index there is the real part of a complex one, which we haven't tested and which can change fast with the wavelength. The mean index rises by 0.3340 from 656 to 486 nm, for an Abbe number of 6.5, which doesn't count, since the crystal absorbs at or near those wavelengths.", "Sunlight (AM1.5G) offers 13.6 mA/cm² above the band gap of 2.04 eV, of which a film 500 nm thick on a mirror, with no reflection at its front, absorbs 12.3. With only the radiative loss of a perfect absorber with that gap, a film's efficiency would be 19.7%.", "Spin–orbit coupling, which is left out, narrows the least direct gap by 0.07 eV, and may move the onsets by as much.", "The remaining notes are on the crystal's structure and ground state.", "The crystal lies 81 meV per atom above another structure of this formula, one from OQMD in space group Cmme."]}, "run_times": {"this_property": ["HSE06 single point with band energies (16 atoms, 32 k-points, bands at 1 k-point): 18 s on 16 vCPUs (AMD EPYC).", "r²SCAN single point with independent-particle optics (16 atoms, 75 k-points, 215 bands, k·p interpolation between the k-points): 3.5 min on 4 vCPUs (Intel Xeon).", "r²SCAN single point with independent-particle optics (16 atoms, 75 k-points, 1 k-point for the optics, 74 empty bands): 65 s on 4 vCPUs (Intel Xeon).", "Together these used 23 vCPU-minutes."]}}